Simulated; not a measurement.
{"step": "CH2CHCH2* → CH2CHCH* + H*", "face": "Rh(100)", "about": "Part of a network of reactions for the thermal atomic layer deposition of Rh on itself. The slab was cut from the crystal at rev-vdW-DF2's lattice (a = 3.811 Å), and is 7.6 Å thick, with its lowest 60% of atoms held. In rev-vdW-DF2 its surface energy is 14% above that of the lowest face that was tried, (111). In rev-vdW-DF2's tests of this slab with Cl, CO and an adatom, a finer k-mesh than the energies' moved an energy of adsorption by up to 0.01 eV (0.6%), a wider cell (where the site was the same) by 0.007 eV (0.4%), and more held layers by 0.02 eV (1.1%), where the percentages are of those energies' mean size.", "method": "Plane-wave PAW DFT in our DFT code. rev-vdW-DF2 made the structures and vibrations, from starts that learned potentials proposed, and r²SCAN+rVV10, optB88-vdW and RPBE are single points on those structures. optB88-vdW is close kin to rev-vdW-DF2, so their agreement shows little, and RPBE has no dispersion, so it binds large fragments too weakly. A star marks what is adsorbed. Each fragment is alone in its cell on a clean face, where a film that grows is crowded and rough. Energies are electronic, with no zero-point energy unless they say so. The slab is Rh80, with its lowest 48 atoms held, in a cell of 1.16 nm² by 22.5 Å, with a dipole correction. Its k-mesh is 2×2 shifted for structures and 3×3 for energies, which are extrapolated from a Gaussian smearing of 0.2 eV. Each energy had a search for lower electronic states. rev-vdW-DF2's also tested for a magnet, and the other methods have spin only where it found one. Wavenumbers are with the slab held still, so by the reduced mass the stretch of a bond to one of its atoms is too low, by up to about half where that atom is much the lighter. Reactants and products are each at their lowest found, and apart, from runs that aren't among those timed here. Atoms count as bonded within 1.22 times the sum of their covalent radii plus 0.1 Å, and hollows of different stacking aren't told apart.", "search": "The learned potential PET-MAD began 18 scans and 40 guesses with the bonds half made, and refined the lowest, which it also tried at 24 other places. Another learned potential climbed from 32 copies of the lowest tops. DFT tried 3 of the lowest paths, and a lower one may exist. Moves between sites and conformers are taken to be faster than the step. One calculator jumped between all these structures, which is the likely cause of any warning on its trajectory's energy.", "known_errors": ["Against 15 barriers of small molecules on Ru, Rh, Ir and NiAl, derived from measurements (three are those of functionals that match molecular beams, one of them RPBE), the mean absolute error was 0.41 eV (46% of the mean size) in rev-vdW-DF2, 0.50 (55%) in r²SCAN+rVV10, 0.35 (39%) in optB88-vdW and 0.16 (18%) in RPBE. On average rev-vdW-DF2 put the 7 from the gas 0.56 eV (77%) too low, the 5 splittings on the surface 0.29 eV (31%) too low and the 3 recombinations 0.28 eV (22%) too high. In rev-vdW-DF2, 29 differences between them of over 0.2 eV (0.87 on average) were 58% off, and 86% had the right sign. So rev-vdW-DF2 missed our pass mark (0.2 eV and 25%, with differences under 50% off and 85% right in sign). RPBE met it. Trends between faces are barely tested. No measured case had a halogen, a precursor or a large ligand, or was on Mo or a silicide.", "A random 162 steps were searched again on PET-MAD alone, about three times as hard and from another seed. In rev-vdW-DF2 its top was over 0.1 eV lower (about 14% of a typical barrier) in 24, and that much higher in 11. Only 10 of the lower ones were converged saddles that lead to the products, and those were at most 0.5 eV lower.", "As a test of the program alone, VASP made r²SCAN+rVV10 single points on the same structures for 1099 steps of smaller fragments without spin. Its barriers differed from our DFT code's by a mean 0.004 eV (0.6% of their mean size), and by at most 0.03."], "outcome": "The top is a saddle that was converged on DFT's forces, with a negative curvature along its mode. DFT relaxations from its two sides gave the structures before and after it. Those could stop at 0.05 eV/Å, so either may be a shelf and no true minimum.", "top_above_the_reactants_eV": {"rev-vdW-DF2": 0.35, "r²SCAN+rVV10": 0.31, "optB88-vdW": 0.44, "RPBE": 0.48, "range": "0.17 eV, 43% of their mean size (0.13 eV without RPBE)"}, "reaction_energy_eV": {"rev-vdW-DF2": -0.13, "r²SCAN+rVV10": -0.21, "optB88-vdW": -0.04, "RPBE": 0.02, "range": "0.23 eV, of values near zero (0.17 eV without RPBE)", "signs": "too near zero to tell"}, "rates": {"about": "By transition-state theory, at kT/h over the highest in free energy of the top and the two sides, with no tunnelling, diffusion or count of equivalent paths. Where two fragments meet, a constant is per site, and is to be multiplied by both coverages. The adsorbate's atoms vibrate harmonically on a rigid slab, with imaginary modes and those under 50 cm⁻¹ raised to that, which understates the entropy of what is loosely bound.", "°C": [200, 300, 400], "forward": {"rev-vdW-DF2_zero_point_change_to_the_top_eV": -0.14, "rev-vdW-DF2_prefactor_over_the_top_at_300_°C_per_s": "2.5e+12", "log10_rate_constant_per_s": {"rev-vdW-DF2": [10.2, 10.6, 10.9], "r²SCAN+rVV10": [10.6, 10.9, 11.2], "optB88-vdW": [9.2, 9.8, 10.2], "RPBE": [8.7, 9.4, 9.9], "range": [1.9, 1.5, 1.3], "range_without_RPBE": [1.4, 1.1, 1.0]}}, "backward": {"rev-vdW-DF2_zero_point_change_to_the_top_eV": 0.01, "rev-vdW-DF2_prefactor_over_the_top_at_300_°C_per_s": "7.8e+12", "log10_rate_constant_per_s": {"rev-vdW-DF2": [7.7, 8.6, 9.3], "r²SCAN+rVV10": [7.2, 8.2, 9.0], "optB88-vdW": [7.6, 8.6, 9.3], "RPBE": [7.9, 8.8, 9.4], "range": [0.7, 0.6, 0.4], "range_without_RPBE": [0.5, 0.4, 0.3]}}}, "in_rev-vdW-DF2": {"apart": {"CH2CHCH2*": "C to 1 Rh (×2); C to 2 Rh", "CH2CHCH*": "C to 2 Rh (×2); C to 1 Rh; H to 1 Rh", "H*": "H to 2 Rh"}, "along_the_path": {"before": {"eV_against_the_top_on_the_structures_mesh": -0.33, "parting_C6–H8_Å": 1.14, "bonded": "C to 1 Rh; C to 2 Rh (×2); H to 1 Rh"}, "top": {"eV_against_the_top_on_the_structures_mesh": 0.0, "parting_C6–H8_Å": 1.62, "bonded": "C to 2 Rh (×2); H to 1 Rh (×2); C to 1 Rh"}, "after": {"eV_against_the_top_on_the_structures_mesh": -0.49, "parting_C6–H8_Å": 2.75, "bonded": "C to 2 Rh (×2); H to 1 Rh; C to 1 Rh; H to 2 Rh"}}, "at_the_top": {"bonds_to_the_slab_Å": {"C1–Rh(s)": [2.11, 2.45], "H3–Rh(s)": [1.94], "C4–Rh(s)": [2.36], "C6–Rh(s)": [2.06, 2.1], "H8–Rh(s)": [1.61]}, "own_bonds_Å": {"C1–H2": 1.1, "C1–H3": 1.15, "C1–C4": 1.45, "C4–H5": 1.1, "C4–C6": 1.43, "C6–H7": 1.1}, "bader_charge_e": -0.25, "bader_charges_e": {"C1": -0.17, "H2": 0.06, "H3": 0.01, "C4": -0.07, "H5": 0.06, "C6": -0.21, "H7": 0.06, "H8": -0.0}, "work_function_eV": {"clean": 5.37, "with_it": 4.81}, "d_band_centre_of_the_bonded_atoms_when_clean_eV": -1.69, "largest_move_of_a_slab_atom_Å": 0.19, "wavenumbers_cm-1": "764i 98 160 268 329 406 433 514 575 684 808 885 927 1001 1061 1131 1200 1347 1386 1877 2441 3006 3014 3035", "structure_Å": "C1 0.00 0.00 1.84; H2 0.43 0.78 2.48; H3 -1.14 0.09 1.91; C4 0.47 -1.36 2.05; H5 1.31 -1.48 2.75; C6 -0.26 -2.53 1.67; H7 -0.15 -3.42 2.31; H8 -1.86 -2.30 1.75; Rh(s) -1.64 0.26 0.05; Rh(s) 1.10 0.23 0.06; Rh(s) 1.12 -2.50 0.10; Rh(s) -1.67 -2.52 0.17"}}, "run_times": ["a search for a fragment's poses with the learned potential PET-MAD (88 atoms): 817 s on 16 vCPUs (Intel Xeon).", "a search for a step's saddles with the learned potential PET-MAD (88 atoms): 1,232 s on 16 vCPUs (AMD EPYC).", "rev-vdW-DF2 search for a saddle and its ends in our DFT code, with the learned potential PET-MAD choosing the steps, 2 runs (88 atoms): 640 to 643 s each on 16 vCPUs (AMD EPYC, Intel Xeon).", "rev-vdW-DF2 relaxation of a slab in our DFT code (80 atoms): 67 s on 16 vCPUs (Intel Xeon).", "rev-vdW-DF2 single point on a slab in our DFT code, with a search for lower electronic states, 3 runs (80 to 88 atoms): 26 to 644 s each on 16 vCPUs (AMD EPYC, Intel Xeon).", "r²SCAN+rVV10 single point on a slab in our DFT code, with a search for lower electronic states, 2 runs (80 to 88 atoms): 211 to 309 s each on 16 vCPUs (AMD EPYC, Intel Xeon).", "optB88-vdW single point on a slab in our DFT code, with a search for lower electronic states, 2 runs (80 to 88 atoms): 98 to 123 s each on 16 vCPUs (Intel Xeon).", "RPBE single point on a slab in our DFT code, with a search for lower electronic states, 2 runs (80 to 88 atoms): 41 to 71 s each on 16 vCPUs (AMD EPYC, Intel Xeon).", "searches for saddles and their ends with a learned potential, and not DFT (88 atoms): 21 s on one shared H100.", "rev-vdW-DF2 force constants of an adsorbate by finite differences in our DFT code, 2 runs (88 atoms): 512 to 858 s each on 16 vCPUs (AMD EPYC, Intel Xeon)."]}